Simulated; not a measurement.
{"film": "organosilicate glass (SiCOH) with one methyl group to each Si", "guest": "Re", "charge": "0", "method": "Plane-wave PAW DFT in our DFT code, at Γ, in fixed periodic cells with one added atom of the guest. Many starts were proposed by a learned potential, and r²SCAN found every structure here, with a cutoff of 330 eV, coarse grids and a held total spin. Energies are single points at those structures, with a free spin and the program's search for lower electronic states, in r²SCAN, r²SCAN+rVV10 and PBEsol at 570 eV, and in HSE06 and DD-PBE0 at 510 eV. (The cutoffs are smooth, and the program's warnings quote their upper ends, 10% higher.) Another method may prefer another site, spin or path than r²SCAN's. DD-PBE0 is PBE0 with 1/ε∞ of exact exchange, here 0.47. A full shell with a wide gap was tested for a magnetic state only in r²SCAN. There is no spin–orbit coupling, and no thermal or zero-point term. A cell's highest filled and lowest empty Kohn–Sham levels are given where they lie at the guest, shifted for its images, which can put them outside the gap.", "cells": "The film is modelled by 5 periodic cells, with no surface, which were chosen from 12 for a low energy and a wide gap. Each was built from chosen groups, with no dangling bond, by Wooten, Winer and Weaire's bond switching on our own rough springs, at a chosen 1.3 g/cm³, so its chemistry is assumed, and a deposited film has more defects. The learned potential PET-MAD-S 1.6 then relaxed each, with or without a brief anneal, and kept whichever of 70 or more local disturbances lowered it, and r²SCAN+rVV10 relaxed it to zero stress. This record uses 3 of them.", "check_against_measurements": "This film and charge haven't been checked. In the method's main check, which it missed, singly charged ions' barriers in SiO₂ and As₂Se₃ were about a quarter too low. Six looser comparisons were from 56% too low to 31% too high, and four disputed or doubtful measurements were missed by factors of 2 to 9.", "known_errors": "Cells' barriers scatter by a median 21% of their mean. A missed chain leaves a barrier too high, and a missed site too low. Searched twice as hard from another seed, 11 barriers under 2.8 eV moved by a mean of 7% (37% at worst). Higher ones are usually too high: 11 moved by a mean of 12% (39% at worst), mostly downwards. The RPA, at r²SCAN's structures, differed from 113 full shells' barriers by a mean of 4%, and VASP's r²SCAN from 14 barriers by 1%. In cells four times as large, 9 barriers at charge +1 moved by a mean of 1.4%, and 3 other saddles weren't found again. Real films have rarer and deeper traps, and other defects, than a few small cells do.", "film_alone": {"atoms_in_a_cell": {"Si": 22, "C": 22, "O": 33, "H": 66}, "density_g_per_cm3": 1.5, "r²SCAN_permittivity_at_Γ_as_a_median_of_three_cells": {"static": 3.07, "optical": 2.14}, "gap_at_Γ_eV": {"r²SCAN": 6.06, "r²SCAN+rVV10": 5.91, "PBEsol": 5.47, "HSE06": 6.88, "DD-PBE0": 9.55}}, "definitions": "A cell's barrier is the highest top on the lowest chain of hops found that takes the guest from its lowest site to a site at least 10 Å away, and counts from the lowest site. The search, in r²SCAN, pulled the guest from the low sites in many directions, ran elastic bands between some of them, converged the saddles that mattered, and relaxed to both sides of each. The other methods were run only at the first site and r²SCAN's one or two highest tops, so they can miss their own highest. It's that atom's own barrier, with no field and no other defect. The charge is the whole cell's, and the barrier has no correction for its images. The film's strain energy is that of its atoms as they stand, with the guest taken away, over the untouched film. Its lasting change compares the last site with the first, each emptied and relaxed. Two of the film's atoms count as bonded up to 0.33 Å over their covalent radii's sum, unless both are Si, Ge, B or P and they share two or more N, O or C neighbours. A bond is listed as broken or made only if their distance also changes by over 0.5 Å, and a metal's contacts with metals, Si or Ge aren't listed.", "this_charge's_mean_energy_over_the_stablest_at_mid-gap_eV": {"r²SCAN": 0.0, "HSE06": 0.0}, "mean_barrier_eV": {"r²SCAN": 3.25, "r²SCAN+rVV10": 3.24, "PBEsol": 3.48, "HSE06": 3.27, "DD-PBE0": 3.17}, "methods_spread_percent_of_r²SCAN's": 10, "methods_agree_on_the_cells'_order": true, "rates": {"about": "log₁₀ of the rate a second of such a move, from each method's mean barrier, with an assumed prefactor of 10¹³ a second, no field, and the film and the charge unchanged. An error of 0.2 eV is 1.5 powers of ten at 400 °C.", "100 °C": {"r²SCAN": -30.9, "r²SCAN+rVV10": -30.8, "PBEsol": -34.0, "HSE06": -31.2, "DD-PBE0": -29.8, "r²SCAN's_slowest_and_fastest_cells": [-34.6, -28.4]}, "400 °C": {"r²SCAN": -11.3, "r²SCAN+rVV10": -11.3, "PBEsol": -13.1, "HSE06": -11.5, "DD-PBE0": -10.7, "r²SCAN's_slowest_and_fastest_cells": [-13.4, -9.9]}}, "by_cell": {"cell 1": {"search": "349 pulls (134 of them drawing together atoms of the film that had lost a bond) and 11 bands met 290 sites and 9 converged saddles, in 25,203 force calls, of which the last 7,472 gained little or nothing.", "barrier_eV": {"r²SCAN": 3.06, "r²SCAN+rVV10": 3.06, "PBEsol": 3.33, "HSE06": 3.1, "DD-PBE0": 2.96}, "r²SCAN": {"lowest_site": {"film's_bonds_changed": {"broken": {"C–H": 2}}, "neighbours_Å": "H 1.63, H 1.64, C 2.03, C 2.07, O 2.74", "guest's_Bader_charge_e": 1.22, "cell's_moment_μB": 1.0, "guest's_Hirshfeld_moment_μB": 0.87, "highest_filled_level": {"over_the_film's_valence_edge_eV": 3.13, "share_on_the_guest": 0.6}, "lowest_empty_level": {"over_the_film's_valence_edge_eV": 4.16, "share_on_the_guest": 0.62}, "film's_strain_energy_eV": 9.5, "atoms_within_3.6_Å_of_the_guest_xyz": "H -1.23 -0.23 -1.05; H 1.16 0.35 -1.10; C -0.24 1.76 1.00; C 0.72 -1.61 1.08; H 1.58 -1.19 1.62; H -0.75 2.44 0.30; H 0.71 2.22 1.30; H -0.01 -1.96 1.83; O -2.05 -0.10 1.82; O 0.51 -2.44 -1.53; Si -1.26 1.20 2.43; Si 1.25 -2.88 -0.13; H -1.90 -2.54 0.11; H 3.19 -0.01 -0.17"}, "highest_top": {"distance_from_the_lowest_site_Å": 9.3, "film's_bonds_changed_since_then": {"broken": {"C–H": 4}, "made": {"C–H": 4}}, "neighbours_Å": "H 1.63, H 1.65, C 2.06, O 2.44", "guest's_Bader_charge_e": 0.96, "cell's_moment_μB": 1.0, "guest's_Hirshfeld_moment_μB": 1.73, "highest_filled_level": {"over_the_film's_valence_edge_eV": 3.42, "share_on_the_guest": 0.62}, "lowest_empty_level": {"over_the_film's_valence_edge_eV": 4.37, "share_on_the_guest": 0.09}, "film's_strain_energy_eV": 9.42, "atoms_within_3.6_Å_of_the_guest_xyz": "H 0.62 1.22 -0.89; H 0.76 -1.33 -0.60; C 0.75 0.43 1.87; O -1.47 1.69 0.95; H 1.00 -0.49 2.42; H 1.64 1.06 1.84; Si -0.87 1.09 2.38; O -2.69 -1.34 0.76; H -0.30 -2.67 1.82; H 3.02 0.62 -1.18; H 3.15 -1.06 -0.54; H -2.90 0.80 -1.55; C 3.39 -0.02 -0.39; O -1.82 -0.11 2.93; H -2.55 -0.79 -2.26; H -0.94 -3.00 -1.69; H 2.14 -2.31 1.69"}, "hops": [{"top_eV": 2.53, "top_is": "the highest point of a pull or a band, as no saddle converged", "neighbours_at_the_top_Å": "H 1.64, O 2.26", "next_site_eV": 0.96, "neighbours_there_Å": "H 1.63, H 1.65, C 1.85, H 1.86, O 2.71", "guest_moves_Å": 0.1, "film's_largest_move_Å": 2.6, "lesser_sites_passed": 3}, {"top_eV": 2.6, "top_is": "the highest point of a pull or a band, as no saddle converged", "neighbours_at_the_top_Å": "H 1.68, H 1.68, C 1.78, O 2.25, Si 2.46", "next_site_eV": 0.63, "neighbours_there_Å": "H 1.61, H 1.64, C 2.10, C 2.10, O 2.38, O 2.41", "guest_moves_Å": 3.8, "film's_largest_move_Å": 3.6, "lesser_sites_passed": 4}, {"top_eV": 2.65, "top_is": "the highest point of a pull or a band, as no saddle converged", "neighbours_at_the_top_Å": "H 1.63, C 2.04, H 2.06, H 2.27", "next_site_eV": 0.27, "neighbours_there_Å": "H 1.62, H 1.63, C 2.04, C 2.06", "guest_moves_Å": 3.9, "film's_largest_move_Å": 5.1, "lesser_sites_passed": 4}, {"top_eV": 1.98, "top_is": "the highest point of a pull or a band, as no saddle converged", "neighbours_at_the_top_Å": "H 1.62, H 1.63, H 1.64, C 2.01, C 2.02", "next_site_eV": 0.21, "neighbours_there_Å": "H 1.64, H 1.64, C 2.02, C 2.04", "guest_moves_Å": 1.5, "film's_largest_move_Å": 2.0, "lesser_sites_passed": 2}, {"top_eV": 2.28, "top_is": "the highest point of a pull or a band, as no saddle converged", "neighbours_at_the_top_Å": "H 1.64, H 1.71, C 2.02", "next_site_eV": 0.13, "neighbours_there_Å": "H 1.63, H 1.63, C 2.01, C 2.01", "guest_moves_Å": 0.2, "film's_largest_move_Å": 0.7, "lesser_sites_passed": 1}, {"top_eV": 3.06, "neighbours_at_the_top_Å": "H 1.63, H 1.65, C 2.06, O 2.44", "next_site_eV": 2.66, "neighbours_there_Å": "H 1.64, H 1.65, H 1.82, C 2.17, O 2.35, O 2.39", "guest_moves_Å": 2.6, "film's_largest_move_Å": 1.9}], "film's_bonds_changed_at_the_end": {"broken": {"C–H": 4}, "made": {"C–H": 4}}, "lasting_change_in_the_film_eV": -0.36}}, "cell 2": {"search": "238 pulls (89 of them drawing together atoms of the film that had lost a bond) and 7 bands met 244 sites and 7 converged saddles, in 18,170 force calls, of which the last 7,992 gained little or nothing.", "barrier_eV": {"r²SCAN": 3.53, "r²SCAN+rVV10": 3.52, "PBEsol": 3.7, "HSE06": 3.57, "DD-PBE0": 3.38}, "r²SCAN": {"lowest_site": {"film's_bonds_changed": {"broken": {"Si–C": 1, "C–H": 2}}, "neighbours_Å": "H 1.63, H 1.65, C 1.85, C 2.18, O 2.42", "guest's_Bader_charge_e": 1.07, "cell's_moment_μB": 1.0, "guest's_Hirshfeld_moment_μB": 0.91, "highest_filled_level": {"over_the_film's_valence_edge_eV": 1.49, "share_on_the_guest": 0.49}, "lowest_empty_level": {"over_the_film's_valence_edge_eV": 3.6, "share_on_the_guest": 0.61}, "film's_strain_energy_eV": 11.67, "atoms_within_3.6_Å_of_the_guest_xyz": "H -0.59 1.43 -0.51; H 0.29 0.48 -1.55; C 1.68 0.49 0.60; C -1.79 0.20 1.23; O -0.03 -1.66 1.75; Si 1.40 -1.26 -1.65; H 2.18 1.39 0.23; H 2.20 -0.01 1.41; H -2.65 0.01 0.58; H -1.94 1.19 1.67; Si -1.51 -1.15 2.40; H -2.40 0.24 -1.96; H 0.92 2.07 2.61; O 0.50 -1.82 -2.94; O 2.10 -2.61 -0.99"}, "highest_top": {"distance_from_the_lowest_site_Å": 3.6, "film's_bonds_changed_since_then": {"broken": {"C–H": 1}, "made": {"Si–C": 1, "C–H": 1}}, "neighbours_Å": "H 1.63, H 1.65, H 1.68, H 2.24, C 2.25", "guest's_Bader_charge_e": 1.14, "cell's_moment_μB": 1.0, "guest's_Hirshfeld_moment_μB": 1.7, "highest_filled_level": {"over_the_film's_valence_edge_eV": 2.09, "share_on_the_guest": 0.41}, "lowest_empty_level": {"over_the_film's_valence_edge_eV": 3.94, "share_on_the_guest": 0.11}, "film's_strain_energy_eV": 11.42, "atoms_within_3.6_Å_of_the_guest_xyz": "H 1.33 0.09 -0.94; H -1.07 1.21 -0.33; H -1.27 -0.67 -0.86; H -1.90 -0.15 1.17; C 1.56 0.14 1.62; C -0.55 -0.74 -2.07; H -0.86 0.68 2.42; H 0.22 -1.52 -2.19; C -1.57 -0.12 2.23; H 1.22 0.96 2.28; H 2.49 0.49 1.17; H -1.12 -1.08 2.50; H -1.48 -1.21 -2.41; O 0.12 2.06 -2.65; Si -0.28 0.63 -3.29; C 1.48 3.07 -0.22; H 2.41 2.58 0.06; Si 1.92 -1.32 2.69; H -2.92 -1.74 -1.06"}, "hops": [{"top_eV": 2.55, "top_is": "the highest point of a pull or a band, as no saddle converged", "neighbours_at_the_top_Å": "H 1.60, H 1.64, H 1.64, C 2.02, C 2.05", "next_site_eV": 0.35, "neighbours_there_Å": "H 1.62, H 1.63, C 2.02, C 2.04", "guest_moves_Å": 3.2, "film's_largest_move_Å": 3.8, "lesser_sites_passed": 3}, {"top_eV": 3.53, "top_is": "the highest point of a pull or a band, as no saddle converged", "neighbours_at_the_top_Å": "H 1.63, H 1.65, H 1.68, H 2.24, C 2.25", "next_site_eV": 0.54, "neighbours_there_Å": "H 1.63, H 1.64, C 2.02, C 2.04, H 2.16", "guest_moves_Å": 3.2, "film's_largest_move_Å": 5.4, "lesser_sites_passed": 4}, {"top_eV": 2.9, "top_is": "the highest point of a pull or a band, as no saddle converged", "neighbours_at_the_top_Å": "H 1.60, H 1.64, C 2.05, C 2.16, O 2.46, O 2.54, Si 2.56", "next_site_eV": 0.94, "neighbours_there_Å": "H 1.61, H 1.65, C 2.07, C 2.12, O 2.40, O 2.75", "guest_moves_Å": 1.8, "film's_largest_move_Å": 3.1, "lesser_sites_passed": 1}, {"top_eV": 3.51, "neighbours_at_the_top_Å": "H 1.64, O 2.09, C 2.12, O 2.24, Si 2.44", "next_site_eV": 0.18, "neighbours_there_Å": "H 1.61, C 2.02, C 2.03, Si 2.40", "guest_moves_Å": 2.7, "film's_largest_move_Å": 2.8, "lesser_sites_passed": 7}, {"top_eV": 2.29, "top_is": "the highest point of a pull or a band, as no saddle converged", "neighbours_at_the_top_Å": "H 1.63, H 1.65, C 2.03, C 2.03", "next_site_eV": 0.11, "neighbours_there_Å": "H 1.62, H 1.67, C 2.08, C 2.11, C 2.18", "guest_moves_Å": 0.6, "film's_largest_move_Å": 2.2}, {"top_eV": 3.19, "top_is": "the highest point of a pull or a band, as no saddle converged", "neighbours_at_the_top_Å": "H 1.59, C 2.03, C 2.30, H 2.31, H 2.33, Si 2.35", "next_site_eV": 0.5, "neighbours_there_Å": "H 1.62, H 1.66, C 1.84, C 2.12, Si 2.42", "guest_moves_Å": 2.1, "film's_largest_move_Å": 3.9, "lesser_sites_passed": 2}], "film's_bonds_changed_at_the_end": {"broken": {"Si–C": 1, "C–H": 4}, "made": {"Si–C": 1, "C–H": 4}}, "lasting_change_in_the_film_eV": -1.96}}, "cell 3": {"search": "442 pulls (185 of them drawing together atoms of the film that had lost a bond) and 18 bands met 401 sites and 16 converged saddles, in 32,886 force calls, of which the last 2,064 gained little or nothing.", "barrier_eV": {"r²SCAN": 3.16, "r²SCAN+rVV10": 3.15, "PBEsol": 3.41, "HSE06": 3.13, "DD-PBE0": 3.16}, "r²SCAN": {"lowest_site": {"film's_bonds_changed": {"broken": {"C–H": 4}, "made": {"C–H": 1}}, "neighbours_Å": "H 1.61, H 1.62, H 1.63, C 2.10, C 2.17, C 2.19, O 2.34", "guest's_Bader_charge_e": 1.48, "cell's_moment_μB": 1.0, "guest's_Hirshfeld_moment_μB": 0.83, "highest_filled_level": {"over_the_film's_valence_edge_eV": 2.23, "share_on_the_guest": 0.5}, "lowest_empty_level": {"over_the_film's_valence_edge_eV": 4.06, "share_on_the_guest": 0.57}, "film's_strain_energy_eV": 13.32, "atoms_within_3.6_Å_of_the_guest_xyz": "H -0.29 -1.59 0.08; H -0.95 -0.65 -1.14; H -1.56 -0.27 0.39; C 1.45 -0.96 1.18; C 1.17 -0.16 -1.83; C -0.44 1.29 1.72; O -0.59 2.13 -0.77; H 2.06 -0.06 1.36; H 2.02 0.52 -1.62; H 2.05 -1.63 0.55; H 1.59 -1.17 -1.87; H 0.50 1.53 2.22; H -1.12 0.87 2.45; Si -1.06 2.69 0.75; Si 0.44 0.26 -3.46; Si 1.25 -1.90 2.77"}, "highest_top": {"distance_from_the_lowest_site_Å": 2.7, "film's_bonds_changed_since_then": {"made": {"C–H": 2}}, "neighbours_Å": "H 1.66, H 1.69, C 1.99", "guest's_Bader_charge_e": 0.97, "cell's_moment_μB": 3.0, "guest's_Hirshfeld_moment_μB": 2.48, "highest_filled_level": {"over_the_film's_valence_edge_eV": 3.35, "share_on_the_guest": 0.45}, "lowest_empty_level": {"over_the_film's_valence_edge_eV": 4.36, "share_on_the_guest": 0.63}, "film's_strain_energy_eV": 7.65, "atoms_within_3.6_Å_of_the_guest_xyz": "H -1.34 -0.48 0.85; H 1.29 -0.95 -0.54; C -0.26 1.74 -0.93; C 2.10 -0.27 0.31; H -0.45 2.46 -0.11; H 0.69 2.03 -1.41; H 2.49 0.62 0.87; H 2.28 -1.04 1.07; H 0.25 0.37 2.73; H -0.01 -2.77 -0.07; Si -1.50 1.69 -2.30; H -1.49 0.43 2.89; H 1.06 -2.87 1.32; O -2.50 0.42 -2.28; H -2.43 -2.29 -0.68; H -1.30 -2.40 -2.04; C 0.80 -3.36 0.38; Si 3.25 -0.74 -1.09; C -0.56 0.51 3.45"}, "hops": [{"top_eV": 3.16, "top_is": "the highest point of a pull or a band, as no saddle converged", "neighbours_at_the_top_Å": "H 1.66, H 1.69, C 1.99", "next_site_eV": 0.14, "neighbours_there_Å": "H 1.61, H 1.61, H 1.62, C 2.13, C 2.15, C 2.15, O 2.40", "guest_moves_Å": 4.0, "film's_largest_move_Å": 4.0, "lesser_sites_passed": 8}, {"top_eV": 2.55, "top_is": "the highest point of a pull or a band, as no saddle converged", "neighbours_at_the_top_Å": "H 1.68, H 1.78, C 2.09, O 2.61", "next_site_eV": 0.54, "neighbours_there_Å": "H 1.61, H 1.64, C 2.01, C 2.02", "guest_moves_Å": 1.6, "film's_largest_move_Å": 2.4, "lesser_sites_passed": 2}, {"top_eV": 2.29, "top_is": "the highest point of a pull or a band, as no saddle converged", "neighbours_at_the_top_Å": "H 1.61, C 2.02, H 2.06", "next_site_eV": 0.35, "neighbours_there_Å": "H 1.62, H 1.63, C 2.03, C 2.04, H 2.08", "guest_moves_Å": 2.9, "film's_largest_move_Å": 4.0, "lesser_sites_passed": 7}, {"top_eV": 2.73, "top_is": "the highest point of a pull or a band, as no saddle converged", "neighbours_at_the_top_Å": "H 1.62, H 1.63, H 1.72, C 2.01, C 2.04", "next_site_eV": 0.33, "neighbours_there_Å": "H 1.62, H 1.63, C 2.02, C 2.03, O 2.72", "guest_moves_Å": 2.1, "film's_largest_move_Å": 4.9, "lesser_sites_passed": 1}, {"top_eV": 3.04, "top_is": "the highest point of a pull or a band, as no saddle converged", "neighbours_at_the_top_Å": "H 1.60, H 1.62, H 1.70, C 2.04", "next_site_eV": 1.22, "neighbours_there_Å": "H 1.61, H 1.62, H 1.62, C 2.04, C 2.19, C 2.22", "guest_moves_Å": 1.2, "film's_largest_move_Å": 2.1, "lesser_sites_passed": 2}, {"top_eV": 2.92, "neighbours_at_the_top_Å": "H 1.60, H 1.61, H 1.61, H 2.12, C 2.14, C 2.19", "next_site_eV": 2.71, "neighbours_there_Å": "H 1.60, H 1.62, H 1.64, H 2.08, C 2.17, C 2.22, O 2.54", "guest_moves_Å": 3.0, "film's_largest_move_Å": 3.2, "lesser_sites_passed": 2}], "film's_bonds_changed_at_the_end": {"broken": {"C–H": 6}, "made": {"C–H": 6}}, "lasting_change_in_the_film_eV": 1.86}}}, "doubts": ["Some of these results are doubtful; see the notes after them."], "notes_on_the_results": {"doubts": ["At the highest top in cell 1, the program questions the state or energy in HSE06 and DD-PBE0 (unconfirmed_state).", "The highest top in cell 2 is the highest point of a pull or a band, as no saddle converged, so it's rough.", "In cell 2 the guest leaves the film damaged, so a lower way probably exists, which may be a collective one.", "At the highest top in cell 3, the state in r²SCAN, r²SCAN+rVV10, HSE06 and DD-PBE0 has a moment of about 3 μB, but the structure was found with 1.", "The highest top in cell 3 is the highest point of a pull or a band, as no saddle converged, so it's rough.", "In cell 3 the guest leaves the film damaged, so a lower way probably exists, which may be a collective one."]}, "run_times": ["further relaxations at one charge, in r²SCAN at the searches' cutoff, in our DFT code, 3 runs (144 atoms): 252 to 279 s each on one H100.", "a stretch of the search for hops, in r²SCAN at the searches' cutoff, in our DFT code, 8 runs (144 atoms): 680 to 4,271 s each on one H100.", "searches for saddles and their ends with a learned potential, and not DFT, 6 runs (144 atoms): 652 to 1,189 s each on one shared H100.", "single points in r²SCAN, with the search for lower states, in our DFT code, 12 runs (143 to 144 atoms): 57 to 895 s each on 8 vCPUs (AMD EPYC 9755).", "single points in r²SCAN, then r²SCAN+rVV10, then PBEsol, with the search for lower states, in our DFT code, 8 runs (144 atoms): 171 to 436 s each on 8 vCPUs (AMD EPYC 9755).", "single points in HSE06, then DD-PBE0, with the search for lower states, in our DFT code, 8 runs (144 atoms): 28 to 74 s each on one H100.", "relaxations of the film with the guest taken out, in r²SCAN at the searches' cutoff, in our DFT code, 3 runs (143 atoms): 601 to 1,133 s each on 4 vCPUs (AMD EPYC 9755)."]}